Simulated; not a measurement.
{"formula": "Bi2MnCl8", "space_group": "C2/m", "property": "electric field gradients and quadrupole couplings", "method": {"name": "r²SCAN+U+rVV10 (U = 1.7 eV on Mn)", "program": "dft", "known_error": "In our tests on 74 crystals, none a known magnet or with a U, 83 quadrupole couplings lay typically 10% from the measured ones, but small ones can be far off, and in four salts with nearly degenerate d orbitals Fe's Mössbauer splittings were mostly 1.6 to 3 times too large."}, "notes": ["The gradients are for atoms at rest. Vzz is the tensor's principal value of largest size. A coupling is the size of eQVzz/h, for the isotope's tabulated quadrupole moment Q (Stone, IAEA, INDC(NDS)-0833, 2021, and for Bi arXiv:2503.19488). A site's number counts its element's sites in the structure's order. The gradients are calculated with harder PAW data than usual, which can change the gradients at elements other than Bi by about a tenth.", "Spin–orbit coupling is left out, which can move the gradients at and beside Bi. In our tests it moved some heavy elements' by next to nothing, and Bi's in Bi₂Se₃ by over half.", "The gradients are those of the magnetic state, whose order, uneven filling of the orbitals or slight distortion can give a site a gradient or an asymmetry that the structure's symmetry forbids. Where it makes a site's atoms differ, the largest is given. An NQR line leaves out the hyperfine field of that order, which would split it.", "The remaining notes are on the crystal's structure and ground state.", "In our tests on five chlorides and bromides, the gap in r²SCAN with a U was up to 1.5 eV too narrow.", "With spin–orbit coupling a gap in r²SCAN+U+rVV10 is usually too narrow, so it needn't be nearer the real one than the gap without.", "r²SCAN+U+rVV10 can choose the wrong magnetic order, or give one to a crystal that really has none."], "caution": "Some of these results are doubtful; see the notes after them.", "structure": {"cell": {"a": 19.57, "b": 3.89, "c": 7.309, "beta": 94.72}, "sites": [["Bi", "4i", 0.3447, 0, 0.6703], ["Mn", "2a", 0, 0, 0], ["Cl", "4i", 0.1029, 0, 0.5301], ["Cl", "4i", 0.129, 0, 0.0319], ["Cl", "4i", 0.2642, 0, 0.3157], ["Cl", "4i", 0.5087, 0, 0.2296]], "relaxed_in": "r²SCAN+U+rVV10 (U = 1.7 eV on Mn)", "starting_structure": "a calculated one from the Alexandria database"}, "values": {"sites": {"Bi": {"Vzz_1e21_V_per_m2": 11.6, "asymmetry": 0.62, "Vzz_axis": "at 85° to its shortest bond (to Cl)", "isotope": "209Bi", "quadrupole_coupling_size_MHz": 119, "highest_NQR_line_MHz": 19.2}, "Mn": {"Vzz_1e21_V_per_m2": 2.03, "asymmetry": 0.21, "isotope": "55Mn", "quadrupole_coupling_size_MHz": 16.2, "highest_NQR_line_MHz": 4.81}, "Cl1": {"Vzz_1e21_V_per_m2": -14.2, "asymmetry": 0.15, "isotope": "35Cl", "quadrupole_coupling_size_MHz": 28.1, "highest_NQR_line_MHz": 14.1}, "Cl2": {"Vzz_1e21_V_per_m2": -3.48, "asymmetry": 0.74, "isotope": "35Cl", "quadrupole_coupling_size_MHz": 6.88, "highest_NQR_line_MHz": 3.74}, "Cl3": {"Vzz_1e21_V_per_m2": -4.52, "asymmetry": 0.9, "isotope": "35Cl", "quadrupole_coupling_size_MHz": 8.94, "highest_NQR_line_MHz": 5.03}, "Cl4": {"Vzz_1e21_V_per_m2": -5.19, "asymmetry": 0.42, "isotope": "35Cl", "quadrupole_coupling_size_MHz": 10.3, "highest_NQR_line_MHz": 5.28}}}, "ground_state": {"method": "r²SCAN+U+rVV10", "program": "dft", "energy_above_hull_meV_per_atom": 15, "magnetic_order": "ferromagnetic", "kind_of_order_is_decided_in_this_method": false}, "notes_on_the_results": {"notes": ["By Löwdin's projections, Bi's p orbital along the axis of Vzz holds 0.60 electrons, and the two across it 0.61 each on average. These counts move charge from anions to cations, so they compare only between sites with like neighbours, and to about 0.03 electron. In our tests an imbalance of under 0.2 electron followed the gradient poorly.", "Where the asymmetry is near 1, Vzz's sign and axis say little.", "The remaining notes are on the crystal's structure and ground state.", "The crystal's relaxation moved far from the starting structure.", "The magnetic order is undecided, since the lowest states are too close to rank with confidence."]}, "run_times": {"this_property": ["r²SCAN+U+rVV10 single point with electric field gradients (11 atoms, 144 k-points, spin-polarised, 800 eV cutoff): 53 s on 16 vCPUs (Intel Xeon).", "r²SCAN+U+rVV10 single point (11 atoms, 144 k-points, spin-polarised): 43 s on 16 vCPUs (Intel Xeon).", "Together these used 26 vCPU-minutes."]}}